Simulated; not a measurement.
{"formula": "BaSbTe3", "space_group": "P2_12_12_1", "property": "spin–orbit splittings at the band edges", "method": {"name": "r²SCAN with spin–orbit coupling", "program": "dft", "known_error": "In our tests on 11 semiconductors with no atom heavier than tellurium, r²SCAN's split-off energies were typically 5% under the measured ones (in Carrier and Wei, arXiv:cond-mat/0403409), while its gaps are usually too narrow, and its spin splittings have had only one test against measurement (Sakano et al., arXiv:1205.3005)."}, "notes": ["The bands, and so the gap, were made self-consistent with spin–orbit coupling, with no atom moved.", "Coordinates of k are in the reciprocal axes of the conventional cell.", "The remaining notes are on the crystal's structure and ground state.", "Without spin–orbit coupling, a narrow gap in r²SCAN+rVV10 of a compound of Sb, Te, Hg or Tl can be too wide as well as too narrow."], "caution": "Some of these results are doubtful; see the notes after them.", "structure": {"cell": {"a": 4.582, "b": 17.072, "c": 18.172}, "sites": [["Ba", "4a", 0.234, 0.1045, 0.4047], ["Ba", "4a", 0.2397, 0.9591, 0.1671], ["Sb", "4a", 0.219, 0.2828, 0.8007], ["Sb", "4a", 0.2245, 0.3687, 0.0287], ["Te", "4a", 0.1935, 0.7111, 0.807], ["Te", "4a", 0.2066, 0.2364, 0.5595], ["Te", "4a", 0.223, 0.8228, 0.5927], ["Te", "4a", 0.237, 0.898, 0.3682], ["Te", "4a", 0.2369, 0.4342, 0.7319], ["Te", "4a", 0.2462, 0.4741, 0.4743]], "relaxed_in": "r²SCAN+rVV10", "starting_structure": "a measured one from the Crystallography Open Database"}, "values": {"r²SCAN_gap_without_the_coupling_eV": 0.5, "r²SCAN_gap_with_the_coupling_eV": 0.4, "valence_top_at": "near k = (0.35, 0, 0)", "conduction_bottom_at": "near k = (0, 0, 0.38)", "valence_spin_splitting_meV": 33, "conduction_spin_splitting_meV": 25}, "ground_state": {"method": "r²SCAN+rVV10", "program": "dft", "energy_above_hull_meV_per_atom": 0, "magnetic_order": "none"}, "notes_on_the_results": {"notes": ["In so narrow a gap the coupling may have inverted the bands, which this calculation doesn't check.", "Without the coupling, neither edge is a threefold level that lies clear of the other bands, so no split-off energy is given.", "Spins at the valence edge: the band's two branches lie 33 meV apart. The edge lies 0.200 Å⁻¹ from the zone-boundary point k = (0.5, 0, 0), where time reversal makes them meet, and 282 meV higher than the band there. That is more than the splitting, so the edge has been moved by something else, and no linear coefficient describes it.", "Spins at the conduction edge: the band's two branches lie 25 meV apart. The edge lies 0.043 Å⁻¹ from the zone-boundary point k = (0, 0, 0.5), where time reversal makes them meet, and 37 meV lower than the band there. That is more than the splitting, so the edge has been moved by something else, and no linear coefficient describes it."]}, "run_times": {"this_property": ["r²SCAN single point (40 atoms, 8 k-points): 51 s on 4 vCPUs (AMD EPYC).", "r²SCAN single point (40 atoms, 28 k-points): 43 s on 16 vCPUs (AMD EPYC).", "r²SCAN single point with band energies, 4 runs (40 atoms, 16 k-points): from 46 s (bands at 9 k-points) to 2.3 min (bands at 65 k-points) on 16 vCPUs (AMD EPYC), summing to 6.7 min.", "r²SCAN+SOC single point with band energies (40 atoms, 12 k-points, with a search for the band edges over many further k-points): 26 min on 16 vCPUs (AMD EPYC).", "Together these used 8.8 vCPU-hours."]}}